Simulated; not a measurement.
{"formula": "Y10Ga3Sb3", "space_group": "P-62m", "property": "magnetic ground state among collinear orders", "method": {"name": "r²SCAN", "program": "dft", "known_error": "On metals with no moment on V to Ni or in an f shell in our tests, it told rightly whether a magnet has a net moment or is an antiferromagnet in 4 of 7, gave moments to 7 of 18 that have no magnetic order, and made weak magnets' moments several times too large. Its competing phases and elements may have used any of our builds. Put on one zero, their energies agreed within 0.13 meV per atom in nine of ten, but about one magnetic run in fifty ended in another state."}, "notes": ["The moments are spins alone, and a site's is that within a sphere whose radius is about 0.4 of its atom's shortest bond.", "A label such as Y2 counts that element's sites, in the structure's order.", "The values with spin–orbit coupling rest on a further run, with no atom moved and the spins started along c. All the others leave it out."], "caution": "Some of these results are doubtful; see the notes after them.", "values": {"magnetic_order": "ferromagnetic", "kind_of_order_is_decided_in_this_method": false, "net_moment_μB_per_formula_unit": 1.0, "magnetisation_T": 0.027, "site_moments_μB": {"Y2": 0.09, "Y3": 0.05}, "spin_polarisation_at_fermi_level_percent": -16, "with_spin_orbit": {"net_spin_moment_μB_per_formula_unit": 1.18}, "without_it_on_the_same_k_points": {"net_spin_moment_μB_per_formula_unit": 1.18}, "list_of_orders": [{"order": "parallel spins", "energy_meV_per_magnetic_atom": -2.2}, {"order": "no moments", "energy_meV_per_magnetic_atom": 0}]}, "structure": {"cell": {"a": 8.756, "c": 6.529}, "sites": [["Y", "3f", 0.2408, 0, 0], ["Y", "3g", 0.7604, 0, 0.5], ["Y", "4h", "1/3", "2/3", 0.2399], ["Ga", "3f", 0.6069, 0, 0], ["Sb", "3g", 0.3967, 0, 0.5]], "relaxed_in": "r²SCAN", "starting_structure": "a calculated one from the Alexandria database"}, "ground_state": {"method": "r²SCAN", "program": "dft", "energy_above_hull_meV_per_atom": 2}, "notes_on_the_results": {"notes": ["By their coarse meshes of k-points, the list's energies can be several meV off.", "The polarisation is averaged over about 0.1 eV, and is negative since it favours the minority spin.", "The magnetic order is undecided, since the lowest states are too close to rank with confidence. One of them has no moments, and the values are for another. DFT often gives a metal weak moments that the real one lacks, so this one's may not be real.", "No state is clearly lower than this one, of those found from eight collinear starts. The list's distances and energies, per magnetic atom, are from rougher runs with fewer k-points, on the structure relaxed from parallel spins. With the full k-points, and relaxed only where that promised a gain, the best other state lies 1.4 meV per magnetic atom higher. One rougher run, whose opposed spins are slight within the atomic spheres, ended 0.8 meV per magnetic atom above parallel spins, and isn't counted among the other states. The atoms that count as magnetic here are 7/10 of the Y."]}}